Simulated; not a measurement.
{"formula": "K3InC12O12F18", "space_group": "P-3", "property": "band gap", "method": {"name": "HSE06, without phonons or spin–orbit coupling, but for the values that name the coupling", "program": "dft"}, "values": {"band_gap_eV": 6.87, "gap_type": "direct", "valence_top_at": "M", "conduction_bottom_at": "M", "least_direct_gap_eV": 6.87, "band_gap_with_spin_orbit_eV": 6.87}, "structure": {"cell": {"a": 10.027, "c": 7.474}, "sites": [["K", "1a", 0, 0, 0], ["K", "2d", "1/3", "2/3", 0.4319], ["In", "1b", 0, 0, 0.5], ["C", "6g", 0.0506, 0.4019, 0.8092], ["C", "6g", 0.0719, 0.3136, 0.6511], ["O", "6g", 0.0357, 0.1768, 0.6925], ["O", "6g", 0.1153, 0.3805, 0.5078], ["F", "6g", 0.0781, 0.3599, 0.9687], ["F", "6g", 0.0964, 0.6268, 0.1887], ["F", "6g", 0.1421, 0.5544, 0.7929]], "relaxed_in": "r²SCAN", "starting_structure": "a calculated one from the Materials Cloud three-dimensional crystals database, as copied in the data set Massive Atomic Diversity"}, "ground_state": {"method": "r²SCAN", "program": "dft", "energy_above_hull_meV_per_atom": 160, "band_gap_eV": 5.48, "magnetic_order": "none"}, "notes_on_the_results": {"notes": ["Spin–orbit coupling doesn't change the gap in r²SCAN on this structure, and so is taken not to change HSE06's."], "on_the_method": {"known_error": "In our tests on 19 crystals other than halides to which it gave over 6 eV, HSE06 missed the measured gap, mostly an edge of absorption, by 0.65 eV on average, and was usually too narrow."}}, "run_times": {"this_property": ["HSE06 single point with band energies (46 atoms, 9 k-points, bands at 3 k-points): 32 s on 16 vCPUs (AMD EPYC).", "r²SCAN+SOC single point with band energies (46 atoms, 18 k-points, with a search for the band edges over many further k-points): 26 s on 16 vCPUs (AMD EPYC).", "Together these used 15 vCPU-minutes.", "Of these, the runs added for a study of the band edges with spin–orbit coupling (methods run: r²SCAN+SOC) used 6.9 vCPU-minutes.", "A calculation may also rest on runs that weren't added for it."]}}